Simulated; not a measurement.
{"formula": "NdH2Br", "space_group": "R-3m", "property": "refractive index and optical absorption", "method": {"name": "r²SCAN+rVV10 by independent particles, moved to HSE06's gap, without excitons, local fields, phonons or spin–orbit coupling", "program": "our DFT code", "known_error": "We have no test with 4f electrons held in the core, and in our tests on 54 other crystals with direct gaps over 1.2 eV, it missed the refractive index measured below the gap by 3% on average."}, "notes": ["Local fields would lower the index and the absorption most for light polarised perpendicular to its layers. In our tests on four layered semiconductors, that index less the one within the layers was 0.2 to 0.6 too high, so a large birefringence may be half the real one, and a small one many times too small or of the wrong sign. The 4f electrons of Nd are held in the core, so every transition from or to them is missing, and the real crystal can absorb light below these onsets.", "The onsets share the error of HSE06's gap. In our tests on six semiconductors with 4f electrons in the core, HSE06's gap was narrower than the measured one, mostly an edge of absorption, by 0.35 eV on average and by up to 0.6.", "The remaining notes are on the crystal's structure and ground state.", "Nd is calculated as trivalent, with its 4f electrons held in the core, so their moment and levels are left out. Its PAW file is pslibrary's, regenerated with an added f projector that was set by agreement with VASP.", "The gap in r²SCAN+rVV10 is usually too narrow, but the 4f levels that are left out, above all Pr's and Tb's, can really lie inside a wide gap, and make the real one narrower still."], "values": {"refractive_index_at_long_wavelengths": 2.25, "electronic_permittivity": 5.05, "refractive_index_at_589_nm": 2.41, "refractive_index_at_589_nm_by_polarisation": {"across c": 2.49, "along c": 2.23}, "birefringence_at_long_wavelengths": 0.162, "birefringence_at_589_nm": 0.267, "abbe_number": null, "onset_of_direct_absorption_at_1_per_μm_eV": 2.71, "onset_above_band_gap_eV": 0.21, "onset_of_direct_absorption_at_10_per_μm_eV": 2.71, "direct_absorption_at_589_nm_per_μm": 0, "efficiency_of_an_ideal_solar_cell_0.5_μm_thick_by_direct_absorption_percent": 7.9}, "structure": {"cell": {"a": 3.916, "c": 31.342}, "sites": [["Nd", "6c", 0, 0, 0.113], ["H", "6c", 0, 0, 0.1874], ["H", "6c", 0, 0, 0.4533], ["Br", "6c", 0, 0, 0.2833]], "relaxed_in": "r²SCAN+rVV10", "starting_structure": "a calculated one, made by putting other elements into a structure from the Materials Project or the Crystallography Open Database and relaxing it with the learned potential PET-OMat"}, "ground_state": {"method": "r²SCAN+rVV10", "program": "our DFT code", "energy_above_hull_meV_per_atom": 0, "magnetic_order_without_4f_moments": "none"}, "notes_on_the_results": {"notes": ["Every transition is moved up by 0.42 eV, which makes the least direct gap 2.71 eV, as in HSE06. The band gap in HSE06 is 2.49 eV, and without phonons nothing is absorbed between the two.", "The transition across r²SCAN+rVV10's least direct gap, at Γ, is allowed: its Kane energy 2|p|²/m is 10.60 eV, as a mean over polarisations (16 across c and 0.00 along c). That is summed over the 2 transitions within about 0.03 eV of the lowest.", "Some polarisation reaches 1 per μm at 2.71 eV, and at 2.86 eV all of them do, a spread of 0.15 eV. By axis, it is first reached at 2.71 eV across c and 2.86 eV along c.", "Up to 10 eV, the mean ε₂, smoothed by 0.1 eV, has peaks of 1.9 at 2.9 eV, 5.0 at 5.6 eV and 7.7 at 7.0 eV.", "The mean index rises by 0.2624 from 656 to 486 nm, for an Abbe number of 5.4, which doesn't count, since the crystal absorbs at or near those wavelengths.", "Sunlight (AM1.5G) offers 6.3 mA/cm² above the band gap of 2.49 eV, of which a film 500 nm thick on a mirror, with no reflection at its front, absorbs 3.9 by direct transitions. With only the radiative loss of a perfect absorber with that gap, a film's efficiency would be 7.9%."]}, "run_times": {"this_property": ["Our DFT code, HSE06 single point with band energies (8 atoms, 100 k-points, bands at 3 k-points): 6.0 min on 16 vCPUs (Intel Xeon).", "Our DFT code, r²SCAN+rVV10 single point with independent-particle optics (8 atoms, 144 k-points, 59 bands, k·p interpolation between the k-points): 38 s on 4 vCPUs (Intel Xeon).", "Our DFT code, r²SCAN+rVV10 single point with independent-particle optics (8 atoms, 144 k-points, 1 k-point for the optics, 23 empty bands): 21 s on 4 vCPUs (Intel Xeon).", "Together these used 1.7 vCPU-hours."]}}